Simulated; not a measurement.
{"formula": "ScCo4Ge2", "space_group": "P4_2/mnm", "property": "magnetic ground state among collinear orders", "method": {"name": "r²SCAN", "program": "dft", "known_error": "On metals of V to Ni other than oxides and halides in our tests, it told rightly whether a magnet has a net moment or is an antiferromagnet in 82 of 96, made strong magnets' net moments 14% too large on average, and gave moments to 13 of 22 that have no magnetic order. Its competing phases and elements may have used any of our builds. Put on one zero, their energies agreed within 0.13 meV per atom in nine of ten, but about one magnetic run in fifty ended in another state."}, "notes": ["The moments are spins alone, and a site's is that within a sphere whose radius is about 0.4 of its atom's shortest bond.", "Moments that are too large can reverse the polarisation's sign, as they do in iron.", "r²SCAN puts the magnetic metals Cr, Fe and Co too low in energy beside many of their compounds, so one that has been made can seem unstable, most of all where that element is among its competing phases.", "In our tests r²SCAN made most magnetic metals' net moments too large, a few by over half. A weak moment can be several times too large, and even a large one may not be real."], "caution": "Some of these results are doubtful; see the notes after them.", "structure": {"cell": {"a": 6.918, "c": 3.911}, "sites": [["Sc", "2a", 0, 0, 0], ["Co", "8i", 0.1433, 0.5988, 0], ["Ge", "4f", 0.2879, 0.2879, 0]], "relaxed_in": "r²SCAN", "starting_structure": "a calculated one from the Alexandria database"}, "values": {"magnetic_order": "ferromagnetic", "kind_of_order_is_decided_in_this_method": true, "net_moment_μB_per_formula_unit": 6.21, "magnetisation_T": 0.77, "site_moments_μB": {"Co": 1.67}, "spin_polarisation_at_fermi_level_percent": -36, "list_of_orders": [{"order": "parallel spins", "energy_meV_per_magnetic_atom": 0}, {"order": "spins opposed in 1/4 of the Co–Co pairs at 2.41 Å, 1/4 at 2.52 Å, 1/4 at 2.59 Å and half at 4.46 Å", "energy_meV_per_magnetic_atom": 67}, {"order": "spins opposed in none of the Co–Co pairs at 2.41 Å, none at 2.52 Å, half at 2.59 Å and all at 4.46 Å", "energy_meV_per_magnetic_atom": 76}, {"order": "spins opposed in none of the Co–Co pairs at 2.41 Å, none at 2.52 Å, half at 2.59 Å and none at 4.46 Å", "energy_meV_per_magnetic_atom": 80}, {"order": "spins opposed in all of the Co–Co pairs at 2.41 Å, none at 2.52 Å, half at 2.59 Å and none at 4.46 Å", "energy_meV_per_magnetic_atom": 92}]}, "ground_state": {"method": "r²SCAN", "program": "dft", "energy_above_hull_meV_per_atom": 49}, "notes_on_the_results": {"notes": ["By their coarse meshes of k-points, the list's energies can be several meV off.", "The polarisation is averaged over about 0.1 eV, and is negative since it favours the minority spin.", "This is the lowest state found from 19 collinear starts. The list's distances and energies, per Co, are from rougher runs with fewer k-points, on the structure relaxed from parallel spins. With the two compared states relaxed and with the full k-points, the best other state of short period (spins opposed in none of the pairs at 2.41 Å, all at 2.52 Å, none at 2.59 Å and all at 4.46 Å) lies 69 meV per Co higher. An order that turns over less often, as with two layers up and two down, or unevenly, as with one spin in four, lies closer to parallel spins, at +49 meV per Co with the full k-points, but isn't counted as the best other state. The list leaves out further states, from +87 up."]}}